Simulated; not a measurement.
{"formula": "Sc4Cr2Si3C3", "space_group": "C2/c", "property": "orbital make-up of the electronic states", "method": {"name": "r²SCAN, with Löwdin's projections of the states", "program": "our DFT code", "known_error": "In our tests on 61 crystals, our DFT code and VASP agreed within 0.05 eV on a centre and 1 point on a share nine times in ten, but another choice of orbitals often changes a share by 10 to 60% of itself, and typically moves a centre by 0.1 eV, or by 0.3 for an early metal's d and 0.7 for a metal's p."}, "notes": ["Our DFT code projects the states on free atoms' orbitals, made orthogonal by Löwdin's method, and our own script averages over energy, so counts and shares are approximate.", "A shell's centre is the mean energy of the middle 80% of its filled states, over all its element's atoms, and its marks are the means around their 10% and 90% points. Its count includes its share of the bonds, so a formally empty shell has one too.", "Energies are from the Fermi level, and states are counted down to −17 eV. A shell may have gaps between its marks, so its centre is a mean and needn't be a level. Weight in a distant band can pull a mark far out, and the centre too.", "Densities of states are of both spins, and are converged to about 5%, except beside narrow peaks and in dips. Those at the Fermi level are averaged over about 0.1 eV, so beside a steep edge they take in its tail.", "The rest of the states lies in shells that aren't named, such as most elements' outer s, or in no orbital, as between the atoms. Most metals' empty p shells aren't projected on, so their neighbours' counts and shares take in part of that weight.", "The d shell of Sc is wide enough to take in part of the neighbours' states, so its weight in the filled states and at the Fermi level can be too high.", "The remaining notes are on the crystal's structure and ground state.", "r²SCAN puts the magnetic metals Cr, Fe and Co too low in energy beside many of their compounds, so one that has been made can seem unstable, most of all where that element is among its competing phases.", "r²SCAN can give a metal moments that are too large, or that the real one lacks, and can choose the wrong order."], "values": {"filled_shells": {"Sc 3d": {"electrons_per_atom": 1.9, "centre_eV": null, "lower_mark_eV": null, "upper_mark_eV": -0.5}, "Cr 3d": {"electrons_per_atom": 5.0, "centre_eV": -2.39, "lower_mark_eV": -5.7, "upper_mark_eV": -0.4}, "Si 3p": {"electrons_per_atom": 3.0, "centre_eV": null, "lower_mark_eV": null, "upper_mark_eV": -1.1}, "C 2p": {"electrons_per_atom": 3.3, "centre_eV": -2.99, "lower_mark_eV": -4.5, "upper_mark_eV": -1.3}}, "states_at_the_fermi_level_per_eV_per_atom": 0.26, "mean_states_per_eV_per_atom_in_ranges_from_the_fermi_level": {"−1.5 to 0 eV": 0.43, "−0.3 to 0 eV": 0.37, "0 to 0.3 eV": 0.27, "0 to 1.5 eV": 0.47}, "shares_at_the_fermi_level_percent": {"Cr 3d": 42, "Sc 3d": 26, "Si 3p": 15, "C 2p": 12, "the rest": 5}, "states_at_the_fermi_level_per_eV_per_atom_of_its_element": {"Sc 3d": 0.21, "Cr 3d": 0.66, "Si 3p": 0.15, "C 2p": 0.13}}, "structure": {"cell": {"a": 9.519, "b": 5.523, "c": 13.125, "beta": 103.98}, "sites": [["Sc", "8f", 0.1169, 0.0772, 0.0998], ["Sc", "8f", 0.2133, 0.0864, 0.4002], ["Cr", "8f", 0.0615, 0.413, 0.9219], ["Si", "4e", 0, 0.8363, 0.25], ["Si", "8f", 0.1268, 0.4595, 0.2489], ["C", "4c", 0.25, 0.25, 0], ["C", "8f", 0.0772, 0.2685, 0.5]], "relaxed_in": "r²SCAN", "starting_structure": "a calculated one from the Open Quantum Materials Database"}, "ground_state": {"method": "r²SCAN", "program": "our DFT code", "energy_above_hull_meV_per_atom": 56, "magnetic_order": "antiferromagnetic"}, "notes_on_the_results": {"notes": ["Part of Sc 3d lies far down, among the s bands, which pull its lower mark down to −7.9 eV, and can pull its centre too, which comes out at −2.60 eV, so neither is given as a value.", "Part of Si 3p lies far down, among the s bands, which pull its lower mark down to −7.7 eV, and can pull its centre too, which comes out at −3.31 eV, so neither is given as a value.", "Within 1.5 eV of the Fermi level the density of states, per eV and atom and averaged over about 0.1 eV, is highest (0.73) at −0.55 eV. It stays above half of that from −0.88 to −0.12 eV. Within 1.5 eV of the Fermi level it is lowest (0.14) at −1.10 eV."]}, "run_times": {"this_property": ["Our DFT code, r²SCAN single point with density of states (24 atoms, 192 k-points, 1,176-point k-mesh for the density of states, spin-polarised): 6.8 min on 16 vCPUs (AMD EPYC)."]}}